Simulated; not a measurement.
{"material": "amorphous Si₅₃Ba₃₁B₁₆ oxynitride with 38% N", "nominal_atomic_percent": {"B": 6.8, "Ba": 13.18, "N": 21.85, "O": 35.65, "Si": 22.53}, "how_its_cells_were_made": "The learned potential PET-MAD-S 1.6 cooled 6 melts of about 99 atoms (starting temperature 4100 to 4400 K) at 110 to 120 K/ps, with its pressure corrected to DFT's, to 45% of their starting temperature, and then to 300 K in a few ps. VASP, in r²SCAN+rVV10 without spin, then relaxed each glass's atoms and volume at 0 K. Springs kept the hot anions from pairing. So fast a quench leaves more disorder than a real glass has, and the composition may really crystallise or unmix.", "cell": "Number 1 of 6. One cell's values scatter about the glass's.", "atoms_in_the_cell": {"B": 7, "Ba": 13, "N": 21, "O": 36, "Si": 22}, "structure": {"method": "A learned potential's quench, last relaxed in r²SCAN+rVV10 by our DFT code.", "cubic_cell_side_angstrom": 11.391, "positions_angstrom": {"B": [[7.61, 10.98, 6.24], [6.05, 8.27, 0.12], [0.79, 3.69, 10.97], [5.14, 3.55, 5.65], [9.44, 7.16, 10.45], [3.49, 7.57, 5.1], [0.54, 2.29, 5.81]], "Ba": [[6.53, 6.14, 3.31], [5.34, 10.24, 9.05], [8.81, 2.7, 5.11], [0.34, 6.1, 5.39], [8.53, 4.24, 9.78], [9.44, 10.46, 10.8], [2.83, 2.59, 8.68], [2.62, 10.59, 5.83], [3.87, 9.08, 2.48], [4.04, 5.6, 11.13], [1.37, 9.64, 9.69], [3.86, 2.33, 2.08], [9.27, 9.72, 3.62]], "N": [[8.19, 0.22, 1.26], [0.33, 2.28, 7.17], [2.48, 7.26, 6.09], [0.88, 2.13, 2.59], [10.4, 6.59, 9.46], [6.34, 5.49, 8.91], [11.03, 4.52, 2.65], [10.85, 3.16, 0.17], [6.77, 9.48, 0.03], [8.24, 7.38, 9.68], [2.1, 4.5, 3.96], [6.5, 11.25, 5.28], [0.98, 7.09, 0.0], [4.86, 4.07, 4.42], [0.23, 10.69, 7.11], [7.14, 0.38, 7.45], [10.75, 7.33, 2.62], [9.73, 0.42, 8.43], [1.13, 10.73, 3.12], [8.81, 10.3, 6.13], [1.87, 2.89, 0.01]], "O": [[4.02, 6.25, 8.09], [1.56, 6.87, 8.66], [7.36, 8.03, 4.95], [7.01, 2.68, 0.7], [1.21, 1.31, 5.05], [8.8, 6.9, 6.96], [9.0, 5.64, 4.01], [5.61, 7.53, 1.16], [6.23, 10.42, 2.58], [5.58, 7.77, 10.21], [6.81, 1.56, 3.14], [9.71, 7.74, 0.23], [7.48, 1.41, 9.87], [4.1, 8.76, 4.96], [3.29, 8.83, 8.28], [0.93, 4.7, 10.01], [0.32, 0.45, 0.64], [5.04, 2.7, 10.3], [9.05, 2.71, 2.23], [9.93, 8.99, 8.27], [6.22, 6.08, 6.28], [9.14, 5.21, 1.3], [6.65, 8.09, 7.78], [4.41, 0.7, 7.23], [4.12, 4.99, 2.1], [8.45, 2.79, 7.8], [0.02, 3.33, 4.97], [5.99, 2.43, 5.84], [1.15, 0.73, 9.22], [11.36, 9.41, 0.99], [4.74, 4.05, 6.94], [4.37, 0.44, 3.72], [3.8, 6.66, 4.04], [10.23, 0.74, 3.97], [2.44, 10.25, 0.68], [5.66, 0.49, 0.28]], "Si": [[0.66, 6.34, 9.94], [1.08, 10.57, 1.47], [5.81, 0.95, 6.49], [5.35, 5.43, 7.55], [10.02, 3.81, 1.5], [6.23, 1.85, 10.88], [7.26, 7.38, 6.36], [9.37, 7.48, 8.36], [11.21, 7.74, 1.05], [8.26, 1.3, 8.35], [2.87, 7.37, 7.7], [6.74, 10.78, 1.04], [6.65, 7.11, 9.16], [3.64, 5.02, 3.68], [5.94, 0.22, 3.73], [0.12, 0.8, 7.97], [0.81, 3.63, 3.48], [0.67, 2.03, 0.88], [7.82, 1.73, 1.83], [9.95, 5.86, 2.74], [0.42, 0.77, 3.66], [9.99, 10.41, 7.31]]}}, "density": {"method": "The volume that VASP's r²SCAN+rVV10 gave after the learned potential's quench.", "known_error": "It was 4% from the measured density (root mean square) in 45 oxide glasses and dense films.", "g_per_cm3": 3.76}, "thermal_conductivity": {"method": "Calculated by the harmonic theory of Allen and Feldman, in r²SCAN+rVV10 without spin, by our plane-wave PAW DFT code. That relaxed the cell's atoms again at its volume, to 0.003 eV/Å, and found its force constants by perturbation theory, at 500 eV and Γ. They were interpolated to 4×4×4 wavevectors, with the long-ranged forces of the Born charges. A mode's diffusivity sums its couplings to the others by the heat flux, and we gave that sum's delta function a Gaussian's standard deviation of 1.4 meV, which is four spacings of the lower half of the modes. The modes have Bose–Einstein statistics, and the structure is frozen at every temperature. Anharmonicity, the long free paths of sound waves, any electrons' heat and a film's interfaces are left out.", "known_error": "It usually reads low, and it failed its check on films. For about 55 bulk oxide glasses at room temperature, it gave a median 0.8 of the measured value, and 0.65 to 1.1 for eight in ten. About a quarter of those were measured as diffusivities, which we multiplied by our own heat capacities. For 19 oxide and nitride films the median was 0.8 too, but that range was 0.5 to 1.6, and it predicted the changes between one laboratory's films no better than assuming none. In–Zn and In–Ga–Zn oxides read 0.45 to 0.75, and no oxide of Hf or Zr could be checked. Other temperatures are nearly unchecked, and the cold values can be much lower still, as Si₃N₄'s was at 100 K.", "cautions": ["Some of these results are doubtful; see the notes after them."], "at_300_k_w_per_m_k": 0.549, "along_x_y_and_z_at_300_k_w_per_m_k": [0.484, 0.574, 0.589], "by_temperature_w_per_m_k": {"100 K": 0.3, "150 K": 0.394, "200 K": 0.462, "250 K": 0.512, "300 K": 0.549, "400 K": 0.6, "500 K": 0.632, "600 K": 0.652}, "notes_on_the_results": {"cautions": ["In this cell, some interpolated modes away from Γ are imaginary, and are left out."]}}, "dielectric_response": {"method": "Perturbation theory in r²SCAN+rVV10 by our DFT code, on a shifted 2×2×2 mesh, with the ions' part from the harmonic modes at Γ. One soft mode can dominate that part in a cell.", "known_error": "These weren't themselves checked against measurements. In 356 oxide cells both constants were a median 2% above those of a method in VASP, whose static constant erred by about 25% against measured oxides. That one was 1.6 to 1.8 times too high for five of nine films with much La or Zr, and only 0.4 to 0.6 of the four highest measured constants, those of Nb₂O₅, SrTa₂O₆, LaLuO₃ and a bismuth borate.", "electronic_dielectric_constant": 3.11, "static_dielectric_constant": 13.9, "mean_born_charges_e": {"B": 1.95, "Ba": 2.68, "N": -2.17, "O": -1.92, "Si": 3.01}}, "run_times": ["r²SCAN+rVV10 relaxation, perturbation theory with a field and Allen–Feldman sums in our DFT code (99 atoms): 463 s on 16 vCPUs (AMD EPYC)."]}